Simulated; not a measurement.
{"series": "Adatoms on monolayer GeS", "what_changes": "what is put in", "about": "These values are gathered from the members' own records, and the series may have further members that aren't given here. A pair of members is compared in the methods that have both. The methods disagree on it if two put it in opposite orders, each by more than any stated margin, and it's otherwise too close to tell if one is within that margin. Signs are counted likewise. A percentage is null where the mean size is within the margin. Agreement between methods doesn't show that they're right.", "quantities": [{"quantity": "the neutral defect's formation energy, with every element from its own phase, in eV", "methods_and_checks": ["Plane-wave DFT, of single defects or pairs in free-standing monolayers, in cells of 72 to 252 sites at Γ, with no spin–orbit coupling. Each charge's lowest shape and spin was searched for, and charged cells are corrected to a lone defect. HSE06, r²SCAN+rVV10 and rev-vdW-DF2 are relaxed on their own lattices. The screened hybrid, whose exact exchange follows the sheet's screening, is a single point on HSE06's structure. X_Y is X on a site of Y, v a vacancy, ad an adatom and i an interstitial. The levels missed their lab check, by about 15% of the gap against 12 that were measured on substrates, and ordered those no better than chance. HSE06's type of doping was right in 24 of 26 cases. No formation energy was checked against a measurement."], "members": [{"member": "H_ad", "note": "At the charge 0, r²SCAN+rVV10 has another shape or spin than HSE06, and rev-vdW-DF2 starts from that.", "HSE06": 1.23, "r²SCAN+rVV10": 1.14, "rev-vdW-DF2": 1.17}, {"member": "Li_ad", "note": "In HSE06 the neutral adatom has moved one of the sheet's atoms 1.4 Å off its site, so this isn't a plain adatom's value.", "HSE06": -0.17, "r²SCAN+rVV10": -0.2}, {"member": "C_ad", "note": "At the charge 0 the same atoms were 0.9 eV lower as another defect, in HSE06, which isn't counted.", "HSE06": 3.72, "r²SCAN+rVV10": 3.66, "rev-vdW-DF2": 3.52}, {"member": "N_ad", "note": "At the charge 0 the same atoms were 0.2 eV lower as another defect, in HSE06, which isn't counted.", "HSE06": 2.63, "r²SCAN+rVV10": 2.34, "rev-vdW-DF2": 2.1}, {"member": "O_ad", "note": "In HSE06 the neutral adatom has moved one of the sheet's atoms 1.6 Å off its site, so this isn't a plain adatom's value. At the charge 0 the same atoms were 0.1 eV lower as another defect, in r²SCAN+rVV10, which isn't counted. The defect bends or strains the whole cell, so its energies depend on the cell's size, and a substrate would change them.", "HSE06": -1.67, "r²SCAN+rVV10": -1.71, "rev-vdW-DF2": -1.3}, {"member": "F_ad", "HSE06": -2.16, "r²SCAN+rVV10": -2.38, "rev-vdW-DF2": -2.29}, {"member": "Na_ad", "note": "At the charge 0, r²SCAN+rVV10 has another shape or spin than HSE06, and rev-vdW-DF2 starts from that.", "HSE06": 0.18, "r²SCAN+rVV10": 0.02, "rev-vdW-DF2": 0.02}, {"member": "Al_ad", "note": "At the charge 0, r²SCAN+rVV10 has another shape or spin than HSE06, and rev-vdW-DF2 starts from that. At the charge 0 the same atoms were 0.8 eV lower as another defect, in HSE06, which isn't counted.", "HSE06": 1.78, "r²SCAN+rVV10": 1.83, "rev-vdW-DF2": 1.52}, {"member": "S_ad", "note": "At the charge 0, r²SCAN+rVV10 has another shape or spin than HSE06, and rev-vdW-DF2 starts from that.", "HSE06": 0.07, "r²SCAN+rVV10": 0.07, "rev-vdW-DF2": 0.33}, {"member": "Cl_ad", "HSE06": -0.53, "r²SCAN+rVV10": -0.81, "rev-vdW-DF2": -0.73}, {"member": "K_ad", "note": "At the charge 0, r²SCAN+rVV10 has another shape or spin than HSE06, and rev-vdW-DF2 starts from that.", "HSE06": -0.27, "r²SCAN+rVV10": -0.51, "rev-vdW-DF2": -0.44}, {"member": "Ti_ad", "note": "In HSE06 the neutral adatom has moved one of the sheet's atoms 1.2 Å off its site, so this isn't a plain adatom's value. At the charge 0 the same atoms were 1.2 eV lower as another defect, in HSE06, which isn't counted.", "HSE06": 1.13, "r²SCAN+rVV10": 1.61, "rev-vdW-DF2": 2.04}, {"member": "Ni_ad", "note": "Its reservoir is a metal that HSE06 suits poorly. At the charge 0, r²SCAN+rVV10 has another shape or spin than HSE06, and rev-vdW-DF2 starts from that. At the charge 0 the same atoms were 0.2 eV lower as another defect, in HSE06, which isn't counted.", "HSE06": 1.08, "r²SCAN+rVV10": 1.38, "rev-vdW-DF2": 1.31}, {"member": "Cu_ad", "note": "In HSE06 the neutral adatom has moved one of the sheet's atoms 1.5 Å off its site, so this isn't a plain adatom's value.", "HSE06": 1.32, "r²SCAN+rVV10": 1.56, "rev-vdW-DF2": 1.56}, {"member": "Ge_ad", "HSE06": 1.62, "r²SCAN+rVV10": 1.71, "rev-vdW-DF2": 1.49}, {"member": "Pd_ad", "note": "Its reservoir is a metal that HSE06 suits poorly.", "HSE06": 0.32, "r²SCAN+rVV10": 0.9, "rev-vdW-DF2": 0.94}, {"member": "In_ad", "HSE06": 1.17, "r²SCAN+rVV10": 1.16, "rev-vdW-DF2": 1.04}, {"member": "Sb_ad", "note": "In HSE06 the neutral adatom has moved one of the sheet's atoms 1.4 Å off its site, so this isn't a plain adatom's value.", "HSE06": 1.81, "r²SCAN+rVV10": 1.89, "rev-vdW-DF2": 2.01}, {"member": "Hf_ad", "note": "At the charge 0, r²SCAN+rVV10 has another shape or spin than HSE06, and rev-vdW-DF2 starts from that. At the charge 0 the same atoms were 2.2 eV lower as another defect, in HSE06, which isn't counted.", "HSE06": 2.57, "r²SCAN+rVV10": 2.48, "rev-vdW-DF2": 2.75}, {"member": "Au_ad", "HSE06": 1.65, "r²SCAN+rVV10": 1.88, "rev-vdW-DF2": 1.71}, {"member": "Bi_ad", "note": "In HSE06 the neutral adatom has moved one of the sheet's atoms 1.3 Å off its site, so this isn't a plain adatom's value.", "HSE06": 1.8, "r²SCAN+rVV10": 1.88, "rev-vdW-DF2": 2.0}], "agreement": {"margin": 0.1, "all methods": {"on_each_member's_sign": {"agree": 19, "disagree": 0, "too_close_to_tell": 2}, "on_each_pair's_order": {"agree": 180, "disagree": 7, "too_close_to_tell": 23}}, "r²SCAN+rVV10 against HSE06": {"on_each_member's_sign": {"agree": 19, "disagree": 0, "too_close_to_tell": 2}, "on_each_pair's_order": {"agree": 191, "disagree": 1, "too_close_to_tell": 18}, "mean_difference": 0.0295, "mean_absolute_difference_as_percent_of_the_mean_size": 12.6, "mean_absolute_difference_in_changes_between_members_as_percent_of_their_mean_size": 16.5}, "rev-vdW-DF2 against HSE06": {"on_each_member's_sign": {"agree": 18, "disagree": 0, "too_close_to_tell": 2}, "on_each_pair's_order": {"agree": 163, "disagree": 7, "too_close_to_tell": 20}, "mean_difference": 0.065, "mean_absolute_difference_as_percent_of_the_mean_size": 18.3, "mean_absolute_difference_in_changes_between_members_as_percent_of_their_mean_size": 23.0}}}, {"quantity": "the (+1/0) level, in eV above the middle of each method's own gap", "methods_and_checks": ["Plane-wave DFT, of single defects or pairs in free-standing monolayers, in cells of 72 to 252 sites at Γ, with no spin–orbit coupling. Each charge's lowest shape and spin was searched for, and charged cells are corrected to a lone defect. HSE06, r²SCAN+rVV10 and rev-vdW-DF2 are relaxed on their own lattices. The screened hybrid, whose exact exchange follows the sheet's screening, is a single point on HSE06's structure. X_Y is X on a site of Y, v a vacancy, ad an adatom and i an interstitial. The levels missed their lab check, by about 15% of the gap against 12 that were measured on substrates, and ordered those no better than chance. HSE06's type of doping was right in 24 of 26 cases. No formation energy was checked against a measurement."], "members": [{"member": "H_ad", "note": "HSE06's gap is 2.46 eV. At the charge 0, r²SCAN+rVV10 has another shape or spin than HSE06, and rev-vdW-DF2 starts from that. In HSE06 the charge 0 is never the lowest (negative U).", "HSE06": 0.44, "screened hybrid": 0.38, "r²SCAN+rVV10": 0.25, "rev-vdW-DF2": 0.18}, {"member": "Li_ad", "note": "HSE06's gap is 2.46 eV. In HSE06 the neutral adatom has moved one of the sheet's atoms 1.4 Å off its site, so this level may join two forms.", "HSE06": 0.33, "screened hybrid": 0.29, "r²SCAN+rVV10": 0.27}, {"member": "C_ad", "note": "HSE06's gap is 2.46 eV. At the charge +1 the same atoms were 0.8 eV lower as another defect, in r²SCAN+rVV10's rough search, which isn't counted. At the charge 0 the same atoms were 0.9 eV lower as another defect, in HSE06, which isn't counted.", "HSE06": -1.07, "screened hybrid": -1.09, "r²SCAN+rVV10": -1.05, "rev-vdW-DF2": -1.02}, {"member": "N_ad", "note": "HSE06's gap is 2.46 eV. At the charge 0 the same atoms were 0.2 eV lower as another defect, in HSE06, which isn't counted.", "HSE06": -0.36, "screened hybrid": -0.5, "r²SCAN+rVV10": -0.55, "rev-vdW-DF2": -0.55}, {"member": "O_ad", "note": "HSE06's gap is 2.46 eV. In HSE06 the neutral adatom has moved one of the sheet's atoms 1.6 Å off its site, so this isn't a plain adatom's value. In HSE06 and the screened hybrid the perfect sheet's own level for trapped holes is deeper than this one or within 0.2 eV of it, so in this step the defect holds them little better, if at all. At the charge +1 the carrier is lower when spread over the cell in HSE06 and r²SCAN+rVV10, where a higher state that holds it is counted. At the charge +1 the same atoms were 0.4 eV lower as another defect, in r²SCAN+rVV10's rough search, which isn't counted. At the charge 0 the same atoms were 0.1 eV lower as another defect, in r²SCAN+rVV10, which isn't counted. In HSE06 the charge +1 is never the lowest (negative U).", "HSE06": -1.68, "screened hybrid": -1.73, "r²SCAN+rVV10": -1.69}, {"member": "F_ad", "note": "HSE06's gap is 2.46 eV. In HSE06 the charge 0 is never the lowest (negative U).", "HSE06": 0.11, "screened hybrid": 0.03, "r²SCAN+rVV10": -0.08, "rev-vdW-DF2": -0.21}, {"member": "Na_ad", "note": "HSE06's gap is 2.46 eV. At the charge 0, r²SCAN+rVV10 has another shape or spin than HSE06, and rev-vdW-DF2 starts from that.", "HSE06": 0.58, "screened hybrid": 0.52, "r²SCAN+rVV10": 0.47, "rev-vdW-DF2": 0.31}, {"member": "Al_ad", "note": "HSE06's gap is 2.46 eV. At the charge 0, r²SCAN+rVV10 has another shape or spin than HSE06, and rev-vdW-DF2 starts from that. At the charge 0 the same atoms were 0.8 eV lower as another defect, in HSE06, which isn't counted.", "HSE06": 0.32, "screened hybrid": 0.28, "r²SCAN+rVV10": 0.22, "rev-vdW-DF2": 0.27}, {"member": "S_ad", "note": "HSE06's gap is 2.46 eV. At the charge 0, r²SCAN+rVV10 has another shape or spin than HSE06, and rev-vdW-DF2 starts from that.", "HSE06": -1.16, "screened hybrid": -1.17, "r²SCAN+rVV10": -1.22, "rev-vdW-DF2": -1.06}, {"member": "Cl_ad", "note": "HSE06's gap is 2.46 eV. In HSE06 the charge 0 is never the lowest (negative U).", "HSE06": -0.08, "screened hybrid": -0.16, "r²SCAN+rVV10": -0.27, "rev-vdW-DF2": -0.38}, {"member": "K_ad", "note": "HSE06's gap is 2.46 eV. At the charge 0, r²SCAN+rVV10 has another shape or spin than HSE06, and rev-vdW-DF2 starts from that.", "HSE06": 0.62, "screened hybrid": 0.56, "r²SCAN+rVV10": 0.5, "rev-vdW-DF2": 0.34}, {"member": "Ti_ad", "note": "HSE06's gap is 2.46 eV. In HSE06 the neutral adatom has moved one of the sheet's atoms 1.2 Å off its site, so this isn't a plain adatom's value. At the charge +1 the same atoms were 0.9 eV lower as another defect, in HSE06, which isn't counted. At the charge 0 the same atoms were 1.2 eV lower as another defect, in HSE06, which isn't counted.", "HSE06": -0.38, "screened hybrid": -0.4, "r²SCAN+rVV10": -0.31, "rev-vdW-DF2": -0.16}, {"member": "Ni_ad", "note": "HSE06's gap is 2.46 eV. At the charge 0, r²SCAN+rVV10 has another shape or spin than HSE06, and rev-vdW-DF2 starts from that. At the charge 0 the same atoms were 0.2 eV lower as another defect, in HSE06, which isn't counted.", "HSE06": -0.17, "screened hybrid": -0.44, "r²SCAN+rVV10": -0.83, "rev-vdW-DF2": -0.97}, {"member": "Cu_ad", "note": "HSE06's gap is 2.46 eV. In HSE06 the neutral adatom has moved one of the sheet's atoms 1.5 Å off its site, so this level may join two forms.", "HSE06": 0.07, "screened hybrid": -0.02, "r²SCAN+rVV10": -0.19, "rev-vdW-DF2": -0.17}, {"member": "Ge_ad", "note": "HSE06's gap is 2.46 eV.", "HSE06": -0.41, "screened hybrid": -0.38, "r²SCAN+rVV10": -0.41, "rev-vdW-DF2": -0.39}, {"member": "Pd_ad", "note": "HSE06's gap is 2.46 eV.", "HSE06": -1.11, "screened hybrid": -1.16, "r²SCAN+rVV10": -1.17, "rev-vdW-DF2": -1.06}, {"member": "In_ad", "note": "HSE06's gap is 2.46 eV.", "HSE06": 0.47, "screened hybrid": 0.42, "r²SCAN+rVV10": 0.35, "rev-vdW-DF2": 0.34}, {"member": "Sb_ad", "note": "HSE06's gap is 2.46 eV. In HSE06 the neutral adatom has moved one of the sheet's atoms 1.4 Å off its site, so this level may join two forms.", "HSE06": -0.15, "screened hybrid": -0.27, "r²SCAN+rVV10": -0.24, "rev-vdW-DF2": 0.01}, {"member": "Hf_ad", "note": "HSE06's gap is 2.46 eV. At the charge 0, r²SCAN+rVV10 has another shape or spin than HSE06, and rev-vdW-DF2 starts from that. At the charge +1 the same atoms were 0.3 eV lower as another defect, in HSE06, which isn't counted. At the charge 0 the same atoms were 2.2 eV lower as another defect, in HSE06, which isn't counted.", "HSE06": 0.03, "screened hybrid": -0.01, "r²SCAN+rVV10": -0.27, "rev-vdW-DF2": -0.11}, {"member": "Au_ad", "note": "HSE06's gap is 2.46 eV.", "HSE06": -0.04, "screened hybrid": -0.12, "r²SCAN+rVV10": -0.23, "rev-vdW-DF2": -0.32}, {"member": "Bi_ad", "note": "HSE06's gap is 2.46 eV. In HSE06 the neutral adatom has moved one of the sheet's atoms 1.3 Å off its site, so this level may join two forms.", "HSE06": -0.18, "screened hybrid": -0.3, "r²SCAN+rVV10": -0.28, "rev-vdW-DF2": -0.05}], "agreement": {"margin": 0.1, "all methods": {"on_each_member's_sign": {"agree": 14, "disagree": 1, "too_close_to_tell": 6}, "on_each_pair's_order": {"agree": 155, "disagree": 14, "too_close_to_tell": 41}}, "screened hybrid against HSE06": {"on_each_member's_sign": {"agree": 16, "disagree": 0, "too_close_to_tell": 5}, "on_each_pair's_order": {"agree": 181, "disagree": 0, "too_close_to_tell": 29}, "mean_difference": -0.069, "mean_absolute_difference_as_percent_of_the_mean_size": 15.5, "mean_absolute_difference_in_changes_between_members_as_percent_of_their_mean_size": 8.8}, "r²SCAN+rVV10 against HSE06": {"on_each_member's_sign": {"agree": 16, "disagree": 0, "too_close_to_tell": 5}, "on_each_pair's_order": {"agree": 170, "disagree": 3, "too_close_to_tell": 37}, "mean_difference": -0.139, "mean_absolute_difference_as_percent_of_the_mean_size": 31.7, "mean_absolute_difference_in_changes_between_members_as_percent_of_their_mean_size": 21.7}, "rev-vdW-DF2 against HSE06": {"on_each_member's_sign": {"agree": 12, "disagree": 1, "too_close_to_tell": 6}, "on_each_pair's_order": {"agree": 125, "disagree": 12, "too_close_to_tell": 34}, "mean_difference": -0.133, "mean_absolute_difference_as_percent_of_the_mean_size": 51.5, "mean_absolute_difference_in_changes_between_members_as_percent_of_their_mean_size": 43.3}}}, {"quantity": "the (0/-1) level, in eV above the middle of each method's own gap", "methods_and_checks": ["Plane-wave DFT, of single defects or pairs in free-standing monolayers, in cells of 72 to 252 sites at Γ, with no spin–orbit coupling. Each charge's lowest shape and spin was searched for, and charged cells are corrected to a lone defect. HSE06, r²SCAN+rVV10 and rev-vdW-DF2 are relaxed on their own lattices. The screened hybrid, whose exact exchange follows the sheet's screening, is a single point on HSE06's structure. X_Y is X on a site of Y, v a vacancy, ad an adatom and i an interstitial. The levels missed their lab check, by about 15% of the gap against 12 that were measured on substrates, and ordered those no better than chance. HSE06's type of doping was right in 24 of 26 cases. No formation energy was checked against a measurement."], "members": [{"member": "H_ad", "note": "HSE06's gap is 2.46 eV. At the charge 0, r²SCAN+rVV10 has another shape or spin than HSE06, and rev-vdW-DF2 starts from that. In HSE06 the charge 0 is never the lowest (negative U).", "HSE06": -0.03, "screened hybrid": -0.02, "r²SCAN+rVV10": 0.03, "rev-vdW-DF2": 0.04}, {"member": "Li_ad", "note": "HSE06's gap is 2.46 eV. In HSE06 the neutral adatom has moved one of the sheet's atoms 1.4 Å off its site, so this level may join two forms.", "HSE06": 0.74, "screened hybrid": 0.76, "r²SCAN+rVV10": 0.74}, {"member": "C_ad", "note": "HSE06's gap is 2.46 eV. At the charge 0 the same atoms were 0.9 eV lower as another defect, in HSE06, which isn't counted.", "HSE06": 0.74, "screened hybrid": 0.64, "r²SCAN+rVV10": 0.57, "rev-vdW-DF2": 0.5}, {"member": "N_ad", "note": "HSE06's gap is 2.46 eV. At the charge 0 the same atoms were 0.2 eV lower as another defect, in HSE06, which isn't counted.", "HSE06": -0.28, "screened hybrid": -0.28, "r²SCAN+rVV10": -0.25, "rev-vdW-DF2": -0.26}, {"member": "O_ad", "note": "HSE06's gap is 2.46 eV. In HSE06 the neutral adatom has moved one of the sheet's atoms 1.6 Å off its site, so this isn't a plain adatom's value. At the charge 0 the same atoms were 0.1 eV lower as another defect, in r²SCAN+rVV10, which isn't counted. In HSE06 the charge -1 is never the lowest (negative U).", "HSE06": 1.2, "screened hybrid": 1.1, "r²SCAN+rVV10": 0.98, "rev-vdW-DF2": 0.79}, {"member": "F_ad", "note": "HSE06's gap is 2.46 eV. In HSE06 the charge 0 is never the lowest (negative U).", "HSE06": -0.32, "screened hybrid": -0.3, "r²SCAN+rVV10": -0.29, "rev-vdW-DF2": -0.3}, {"member": "Na_ad", "note": "HSE06's gap is 2.46 eV. At the charge 0, r²SCAN+rVV10 has another shape or spin than HSE06, and rev-vdW-DF2 starts from that.", "HSE06": 0.64, "screened hybrid": 0.67, "r²SCAN+rVV10": 0.68, "rev-vdW-DF2": 0.83}, {"member": "Al_ad", "note": "HSE06's gap is 2.46 eV. At the charge 0, r²SCAN+rVV10 has another shape or spin than HSE06, and rev-vdW-DF2 starts from that. At the charge 0 the same atoms were 0.8 eV lower as another defect, in HSE06, which isn't counted.", "HSE06": 0.41, "screened hybrid": 0.43, "r²SCAN+rVV10": 0.46, "rev-vdW-DF2": 0.61}, {"member": "S_ad", "note": "HSE06's gap is 2.46 eV. At the charge 0, r²SCAN+rVV10 has another shape or spin than HSE06, and rev-vdW-DF2 starts from that.", "HSE06": 1.01, "screened hybrid": 0.95, "r²SCAN+rVV10": 0.92, "rev-vdW-DF2": 0.73}, {"member": "Cl_ad", "note": "HSE06's gap is 2.46 eV. In HSE06 the charge 0 is never the lowest (negative U).", "HSE06": -0.23, "screened hybrid": -0.2, "r²SCAN+rVV10": -0.19, "rev-vdW-DF2": -0.23}, {"member": "K_ad", "note": "HSE06's gap is 2.46 eV. At the charge 0, r²SCAN+rVV10 has another shape or spin than HSE06, and rev-vdW-DF2 starts from that.", "HSE06": 0.7, "screened hybrid": 0.72, "r²SCAN+rVV10": 0.73, "rev-vdW-DF2": 0.88}, {"member": "Ti_ad", "note": "HSE06's gap is 2.46 eV. In HSE06 the neutral adatom has moved one of the sheet's atoms 1.2 Å off its site, so this isn't a plain adatom's value. In HSE06 the perfect sheet's own level for trapped electrons is deeper than this one or within 0.2 eV of it, so in this step the defect holds them little better, if at all. At the charge 0 the same atoms were 1.2 eV lower as another defect, in HSE06, which isn't counted. At the charge -1 the same atoms were 0.4 eV lower as another defect, in HSE06, which isn't counted.", "HSE06": 1.32, "screened hybrid": 1.27, "r²SCAN+rVV10": 1.07, "rev-vdW-DF2": 1.0}, {"member": "Ni_ad", "note": "HSE06's gap is 2.46 eV. At the charge 0, r²SCAN+rVV10 has another shape or spin than HSE06, and rev-vdW-DF2 starts from that. At the charge 0 the same atoms were 0.2 eV lower as another defect, in HSE06, which isn't counted.", "HSE06": 0.38, "screened hybrid": 0.46, "r²SCAN+rVV10": 0.5, "rev-vdW-DF2": 0.49}, {"member": "Cu_ad", "note": "HSE06's gap is 2.46 eV. In HSE06 the neutral adatom has moved one of the sheet's atoms 1.5 Å off its site, so this isn't a plain adatom's value.", "HSE06": 0.1, "screened hybrid": 0.07, "r²SCAN+rVV10": 0.04, "rev-vdW-DF2": -0.1}, {"member": "Ge_ad", "note": "HSE06's gap is 2.46 eV. At the charge -1, r²SCAN+rVV10 has another shape or spin than HSE06, and rev-vdW-DF2 starts from that.", "HSE06": 1.01, "screened hybrid": 0.97, "r²SCAN+rVV10": 0.9, "rev-vdW-DF2": 0.81}, {"member": "Pd_ad", "note": "HSE06's gap is 2.46 eV.", "HSE06": 0.85, "screened hybrid": 0.78, "r²SCAN+rVV10": 0.67, "rev-vdW-DF2": 0.62}, {"member": "In_ad", "note": "HSE06's gap is 2.46 eV.", "HSE06": 0.64, "screened hybrid": 0.69, "r²SCAN+rVV10": 0.68, "rev-vdW-DF2": 0.72}, {"member": "Sb_ad", "note": "HSE06's gap is 2.46 eV. In HSE06 the neutral adatom has moved one of the sheet's atoms 1.4 Å off its site, so this isn't a plain adatom's value.", "HSE06": 0.37, "screened hybrid": 0.39, "r²SCAN+rVV10": 0.32, "rev-vdW-DF2": 0.32}, {"member": "Hf_ad", "note": "HSE06's gap is 2.46 eV. At the charge 0, r²SCAN+rVV10 has another shape or spin than HSE06, and rev-vdW-DF2 starts from that. At the charge 0 the same atoms were 2.2 eV lower as another defect, in HSE06, which isn't counted. At the charge -1 the same atoms were 2.0 eV lower as another defect, in HSE06, which isn't counted.", "HSE06": 1.12, "screened hybrid": 1.15, "r²SCAN+rVV10": 1.12, "rev-vdW-DF2": 0.81}, {"member": "Au_ad", "note": "HSE06's gap is 2.46 eV.", "HSE06": 0.34, "screened hybrid": 0.35, "r²SCAN+rVV10": 0.33, "rev-vdW-DF2": 0.23}, {"member": "Bi_ad", "note": "HSE06's gap is 2.46 eV. In HSE06 the neutral adatom has moved one of the sheet's atoms 1.3 Å off its site, so this isn't a plain adatom's value.", "HSE06": 0.5, "screened hybrid": 0.54, "r²SCAN+rVV10": 0.47, "rev-vdW-DF2": 0.43}], "agreement": {"margin": 0.1, "all methods": {"on_each_member's_sign": {"agree": 19, "disagree": 0, "too_close_to_tell": 2}, "on_each_pair's_order": {"agree": 159, "disagree": 6, "too_close_to_tell": 45}}, "screened hybrid against HSE06": {"on_each_member's_sign": {"agree": 19, "disagree": 0, "too_close_to_tell": 2}, "on_each_pair's_order": {"agree": 182, "disagree": 0, "too_close_to_tell": 28}, "mean_difference": -0.00333, "mean_absolute_difference_as_percent_of_the_mean_size": 6.4, "mean_absolute_difference_in_changes_between_members_as_percent_of_their_mean_size": 9.8}, "r²SCAN+rVV10 against HSE06": {"on_each_member's_sign": {"agree": 19, "disagree": 0, "too_close_to_tell": 2}, "on_each_pair's_order": {"agree": 175, "disagree": 0, "too_close_to_tell": 35}, "mean_difference": -0.0348, "mean_absolute_difference_as_percent_of_the_mean_size": 12.5, "mean_absolute_difference_in_changes_between_members_as_percent_of_their_mean_size": 20.0}, "rev-vdW-DF2 against HSE06": {"on_each_member's_sign": {"agree": 18, "disagree": 0, "too_close_to_tell": 2}, "on_each_pair's_order": {"agree": 147, "disagree": 5, "too_close_to_tell": 38}, "mean_difference": -0.0775, "mean_absolute_difference_as_percent_of_the_mean_size": 27.0, "mean_absolute_difference_in_changes_between_members_as_percent_of_their_mean_size": 38.2}}}]}